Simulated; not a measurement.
{"formula": "Pd8Si2P", "space_group": "C2/m", "property": "orbital make-up of the electronic states", "method": {"name": "r²SCAN, with Löwdin's projections of the states", "program": "our DFT code", "known_error": "In our tests on 61 crystals, our DFT code and VASP agreed within 0.05 eV on a centre and 1 point on a share nine times in ten, but another choice of orbitals often changes a share by 10 to 60% of itself, and typically moves a centre by 0.1 eV, or by 0.3 for an early metal's d and 0.7 for a metal's p."}, "notes": ["Our DFT code projects the states on free atoms' orbitals, made orthogonal by Löwdin's method, and our own script averages over energy, so counts and shares are approximate.", "A shell's centre is the mean energy of the middle 80% of its filled states, over all its element's atoms, and its marks are the means around their 10% and 90% points. Its count includes its share of the bonds, so a formally empty shell has one too.", "Energies are from the Fermi level, and states are counted down to −12 eV, or −17 for Si 3p and P 3p. A shell may have gaps between its marks, so its centre is a mean and needn't be a level. Weight in a distant band can pull a mark far out, and the centre too.", "Densities of states are of both spins, and are converged to about 5%, except beside narrow peaks and in dips. Those at the Fermi level are averaged over about 0.1 eV, so beside a steep edge they take in its tail.", "The rest of the states lies in shells that aren't named, such as most elements' outer s, or in no orbital, as between the atoms. Most metals' empty p shells aren't projected on, so their neighbours' counts and shares take in part of that weight."], "values": {"filled_shells": {"Pd 4d": {"electrons_per_atom": 9.3, "centre_eV": -3.36, "lower_mark_eV": -5.7, "upper_mark_eV": -1.4}, "Si 3p": {"electrons_per_atom": 2.7, "centre_eV": -4.62, "lower_mark_eV": -6.6, "upper_mark_eV": -0.9}, "P 3p": {"electrons_per_atom": 3.5, "centre_eV": -5.23, "lower_mark_eV": -6.9, "upper_mark_eV": -1.1}}, "states_at_the_fermi_level_per_eV_per_atom": 0.3, "mean_states_per_eV_per_atom_in_ranges_from_the_fermi_level": {"−1.5 to 0 eV": 0.65, "−0.3 to 0 eV": 0.34, "0 to 0.3 eV": 0.28, "0 to 1.5 eV": 0.28}, "shares_at_the_fermi_level_percent": {"Pd 4d": 51, "Si 3p": 20, "P 3p": 10, "the rest": 19}, "states_at_the_fermi_level_per_eV_per_atom_of_its_element": {"Pd 4d": 0.21, "Si 3p": 0.32, "P 3p": 0.31}}, "structure": {"cell": {"a": 14.666, "b": 4.023, "c": 5.601, "beta": 107.19}, "sites": [["Pd", "4i", 0.0919, 0, 0.4412], ["Pd", "4i", 0.1646, 0, 0.969], ["Pd", "4i", 0.2914, 0, 0.6836], ["Pd", "4i", 0.4691, 0, 0.2127], ["Si", "4i", 0.3193, 0, 0.2967], ["P", "2a", 0, 0, 0]], "relaxed_in": "r²SCAN", "starting_structure": "a calculated one from the Alexandria database"}, "ground_state": {"method": "r²SCAN", "program": "our DFT code", "energy_above_hull_meV_per_atom": 16, "magnetic_order": "none"}, "notes_on_the_results": {"notes": ["Within 1.5 eV of the Fermi level the density of states, per eV and atom and averaged over about 0.1 eV, is highest (1.66) at the lower end of that range. Within 1.5 eV of the Fermi level it is lowest (0.24) at +0.45 eV."]}, "run_times": {"this_property": ["Our DFT code, r²SCAN single point with density of states (11 atoms, 567 k-points, 3,468-point k-mesh for the density of states): 60 s on 16 vCPUs (AMD EPYC)."]}}